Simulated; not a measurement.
{"material": "amorphous Hf₆₇Y₁₉Zr₁₄ oxynitride with 47% N", "family": "amorphous high-κ oxides", "design": {"base": "Hf", "second": "Zr", "second_percent": 14, "third": "Y", "third_percent": 19, "fourth": null, "fourth_percent": 0, "nitrogen": 47}, "nominal_atomic_percent": {"Hf": 26.35, "N": 28.51, "O": 32.15, "Y": 7.47, "Zr": 5.51}, "method": "One cell of this glass, which learned potentials quenched from the melt and DFT then relaxed. One cell's values scatter about the glass's. Springs kept the hot anions from pairing. So fast a quench leaves more disorder than a real glass has, and the composition may really crystallise or unmix. VASP then calculated the cells in r²SCAN+rVV10 at one k-point, without spin. A cell counts as relaxed if no force is over 0.15 eV/Å. A learned potential proposes how the ions follow a strain or a field, and directions in which it slides are pinned. That can leave one cell's modulus a fifth too high. The moduli are Voigt's averages, an upper bound. Neighbours are counted within 1.32 times the cation's usual distance to its three nearest anions, and their means are over the cations. The mean bond length averages each kind of bond's median. The formation energy is from the elements' crystals and molecules, whose runs had their own cutoff and k-meshes, with no correction. The electrons' responses are plain r²SCAN's. The spectrum is of independent electrons on a finer mesh, with the empty bands raised by HSE06's shift. Tauc's line is fitted where α is 30,000 to 200,000 per cm, and no gap is given where it ends well below the cells' lowest transitions. The index is at 633 nm, from ε∞ in a finite field, with that spectrum's dispersion.", "check_against_measurements": {"summary": "Against measurements on dense films and bulk glasses of oxides and oxynitrides, this method's mean error, and its root-mean-square error in a change, were: density 1% low and 5% (45 cases); Young's modulus 18% low and 21% (29 cases); index 1% high and 3% (34 cases); dielectric constant κ 3% low and 37% (76 cases); Tauc gap 13% low and 23% (31 cases, and 1 with no value). Over amorphous materials of all sorts, they were 1% high and 2% for 50 bond lengths, and 1% high and 13% for 53 coordination numbers. No formation energy or thermal conductivity was compared.", "properties": {"density": {"bar": "met", "least_change_taken_as_resolved": "12%"}, "Young's modulus": {"bar": "missed, with an error in a change of 21% (23% among films), against a bar of 11% and 64% for predicting no change", "least_change_taken_as_resolved": "26%"}, "refractive index": {"bar": "missed, with an error in a change of 4.1% among films, against a bar of 3.5% and 19% for predicting no change", "least_change_taken_as_resolved": "7%"}, "dielectric constant κ": {"bar": "missed, with an error in a change of 37% (45% among films), against a bar of 15% and 90% for predicting no change", "least_change_taken_as_resolved": "57%"}, "Tauc gap": {"bar": "missed, with an error in a change of 23%, against a bar of 9% and 39% for predicting no change", "least_change_taken_as_resolved": "26%"}, "mean bond length": {"bar": "missed, with an error in a change of 2.7% among films, against a bar of 2% and 22% for predicting no change", "least_change_taken_as_resolved": "4%"}, "mean coordination number": {"bar": "missed, with an error in a change of 13% (15% among films), against a bar of 10% and 69% for predicting no change", "least_change_taken_as_resolved": "17%"}}}, "atoms_in_the_cell": {"Hf": 27, "N": 29, "O": 33, "Y": 7, "Zr": 6}, "density_g_per_cm3": 8.122, "youngs_modulus_gpa": 134.383, "mean_coordination": 5.55, "mean_bond_length_angstrom": 2.148, "formation_energy_ev_per_atom": -2.759, "static_dielectric_constant": 20.304, "refractive_index": 2.384, "tauc_gap_ev": 3.608, "bulk_modulus_gpa": 126.588, "shear_modulus_gpa": 50.785, "electronic_dielectric_constant": 5.355, "hse06_gap_between_levels_at_gamma_ev": 3.754, "failures": [], "structure_from_the_learned_potential": {"cubic_cell_side_angstrom": 11.236, "positions_angstrom": {"Hf": [[6.875, 10.195, 1.515], [7.51, 8.611, 4.433], [2.684, 6.246, 9.324], [8.077, 4.934, 3.933], [10.709, 6.809, 10.853], [0.69, 9.158, 9.123], [5.326, 0.635, 3.616], [5.386, 1.63, 0.628], [2.425, 0.028, 6.342], [7.879, 1.58, 9.022], [1.199, 9.755, 3.994], [2.002, 0.922, 9.285], [4.235, 8.934, 6.99], [6.125, 6.262, 6.083], [7.427, 7.162, 1.203], [10.625, 10.411, 0.838], [1.616, 7.329, 6.092], [4.659, 1.959, 6.535], [2.51, 1.884, 3.259], [10.359, 2.256, 11.009], [5.608, 4.223, 9.222], [10.036, 10.955, 6.468], [2.258, 3.849, 7.256], [11.104, 4.442, 1.915], [3.091, 4.872, 4.275], [7.711, 2.708, 6.052], [10.579, 4.127, 8.552]], "N": [[8.905, 3.065, 4.448], [3.63, 6.097, 11.108], [7.958, 6.697, 5.2], [0.177, 8.006, 4.728], [5.89, 8.458, 5.942], [7.213, 8.739, 11.044], [2.781, 1.793, 7.566], [3.551, 1.123, 4.857], [4.74, 10.961, 7.068], [6.391, 1.335, 5.324], [8.455, 8.137, 2.645], [10.227, 9.794, 8.081], [8.722, 1.218, 7.106], [8.88, 3.265, 9.766], [9.285, 3.271, 1.446], [8.541, 9.964, 5.482], [5.859, 3.517, 11.207], [2.131, 10.365, 8.246], [6.709, 1.098, 2.117], [6.28, 2.695, 7.97], [10.252, 8.808, 10.718], [5.98, 9.902, 3.427], [3.958, 1.185, 2.052], [1.419, 7.531, 10.328], [0.386, 6.468, 1.56], [2.797, 9.126, 5.361], [0.578, 11.128, 5.408], [1.162, 3.554, 3.291], [1.62, 5.31, 5.726]], "O": [[6.671, 4.404, 5.363], [1.63, 0.126, 2.744], [10.054, 6.02, 9.135], [3.199, 7.206, 7.56], [9.055, 6.004, 0.592], [3.638, 0.976, 10.437], [3.746, 4.418, 8.683], [9.617, 4.806, 6.878], [6.659, 5.903, 10.702], [5.624, 7.251, 2.064], [4.013, 3.636, 3.024], [9.339, 0.424, 10.258], [0.002, 9.271, 2.326], [7.203, 10.695, 8.474], [8.814, 10.72, 1.65], [0.377, 3.125, 7.016], [4.908, 8.655, 8.972], [6.143, 5.876, 8.075], [1.258, 4.933, 8.72], [3.127, 6.221, 2.741], [7.108, 5.086, 2.173], [8.057, 8.006, 8.425], [3.855, 3.74, 5.926], [0.485, 7.638, 7.64], [5.089, 10.459, 0.52], [6.604, 0.882, 10.434], [0.088, 4.108, 11.182], [1.114, 10.708, 10.783], [10.045, 5.423, 3.524], [2.788, 8.863, 2.175], [4.485, 6.275, 4.924], [10.826, 1.123, 1.348], [0.404, 2.133, 9.458]], "Y": [[4.342, 8.139, 3.623], [5.171, 10.756, 9.497], [10.985, 3.981, 5.151], [4.86, 5.125, 1.5], [9.578, 7.076, 7.149], [8.893, 1.518, 2.705], [2.926, 10.756, 1.027]], "Zr": [[7.949, 4.224, 0.274], [10.422, 7.46, 3.05], [2.307, 7.157, 1.069], [6.471, 7.519, 9.486], [8.79, 9.701, 9.545], [6.837, 10.82, 6.479]]}}, "structure_relaxed_by_dft": {"cubic_cell_side_angstrom": 11.228, "positions_angstrom": {"Hf": [[6.844, 10.19, 1.497], [7.529, 8.628, 4.426], [2.682, 6.244, 9.331], [8.073, 4.938, 3.917], [10.714, 6.785, 10.828], [0.709, 9.178, 9.113], [5.351, 0.658, 3.631], [5.347, 1.646, 0.615], [2.425, 0.038, 6.327], [7.842, 1.571, 9.037], [1.215, 9.734, 3.951], [2.007, 0.929, 9.29], [4.229, 8.925, 6.977], [6.123, 6.257, 6.063], [7.423, 7.151, 1.19], [10.589, 10.404, 0.818], [1.595, 7.334, 6.091], [4.673, 1.985, 6.555], [2.508, 1.87, 3.264], [10.336, 2.227, 11.004], [5.627, 4.249, 9.22], [10.05, 10.982, 6.455], [2.261, 3.857, 7.264], [11.105, 4.427, 1.903], [3.064, 4.861, 4.265], [7.746, 2.74, 6.07], [10.58, 4.069, 8.566]], "N": [[8.907, 3.055, 4.438], [3.586, 6.086, 11.139], [7.972, 6.684, 5.184], [0.174, 8.01, 4.7], [5.885, 8.448, 5.902], [7.213, 8.725, 11.009], [2.802, 1.796, 7.575], [3.559, 1.125, 4.862], [4.77, 10.943, 7.064], [6.394, 1.359, 5.345], [8.448, 8.135, 2.625], [10.265, 9.874, 8.092], [8.703, 1.217, 7.134], [8.869, 3.243, 9.774], [9.274, 3.261, 1.447], [8.554, 9.975, 5.486], [5.847, 3.53, 11.204], [2.197, 10.36, 8.261], [6.691, 1.099, 2.094], [6.267, 2.691, 7.993], [10.241, 8.788, 10.694], [6.007, 9.921, 3.429], [3.951, 1.164, 2.063], [1.422, 7.549, 10.325], [0.391, 6.444, 1.538], [2.786, 9.126, 5.363], [0.602, 11.143, 5.379], [1.175, 3.58, 3.297], [1.596, 5.313, 5.734]], "O": [[6.68, 4.4, 5.356], [1.604, 0.136, 2.721], [10.038, 5.965, 9.123], [3.163, 7.21, 7.554], [9.059, 5.999, 0.597], [3.638, 0.996, 10.447], [3.768, 4.448, 8.667], [9.553, 4.704, 6.887], [6.659, 5.896, 10.673], [5.625, 7.285, 2.051], [3.996, 3.629, 2.997], [9.328, 0.42, 10.294], [0.007, 9.244, 2.285], [7.184, 10.704, 8.488], [8.794, 10.689, 1.668], [0.397, 3.112, 7.007], [4.9, 8.616, 8.96], [6.175, 5.869, 8.042], [1.257, 4.924, 8.735], [3.127, 6.241, 2.755], [7.094, 5.104, 2.166], [8.079, 8.02, 8.369], [3.833, 3.739, 5.906], [0.442, 7.646, 7.632], [5.046, 10.404, 0.522], [6.581, 0.843, 10.463], [0.097, 4.085, 11.16], [1.094, 10.722, 10.758], [10.045, 5.404, 3.504], [2.759, 8.893, 2.258], [4.489, 6.251, 4.901], [10.804, 1.122, 1.365], [0.387, 2.131, 9.434]], "Y": [[4.361, 8.143, 3.64], [5.138, 10.724, 9.499], [10.974, 3.953, 5.143], [4.842, 5.131, 1.517], [9.552, 6.985, 7.14], [8.873, 1.495, 2.706], [2.908, 10.743, 1.032]], "Zr": [[7.938, 4.211, 0.273], [10.407, 7.456, 3.023], [2.299, 7.178, 1.096], [6.496, 7.517, 9.456], [8.798, 9.693, 9.512], [6.85, 10.831, 6.484]]}}, "run_times": ["melt and quench on the learned potential PET-MAD-S 1.6 (with VASP's single points, to correct its pressure), 6 runs (99 to 104 atoms): 5,415 to 11,522 s each on 4 vCPUs (AMD EPYC).", "r²SCAN+rVV10 relaxation in VASP, 6 runs (99 to 104 atoms): 284 to 836 s each on 16 vCPUs (AMD EPYC, Intel Xeon).", "r²SCAN response to a field in VASP, 4 runs (99 to 104 atoms): 2,170 to 4,994 s each on 16 vCPUs (AMD EPYC).", "r²SCAN+rVV10 force constants in VASP, 4 runs (99 to 104 atoms): 418 to 978 s each on 16 vCPUs (AMD EPYC, Intel Xeon).", "r²SCAN+rVV10 elastic constants in VASP, 6 runs (99 to 104 atoms): 851 to 1,428 s each on 16 vCPUs (AMD EPYC, Intel Xeon).", "HSE06 levels in VASP, 4 runs (99 to 104 atoms): 345 to 526 s each on 16 vCPUs (AMD EPYC).", "r²SCAN optical spectrum in VASP, 4 runs (99 to 104 atoms): 1,029 to 1,290 s each on 16 vCPUs (AMD EPYC)."]}